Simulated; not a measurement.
{"formula": "Sc2RhIr", "space_group": "P4/mmm", "property": "electric field gradients and quadrupole couplings", "method": {"name": "r²SCAN", "program": "dft", "known_error": "In our tests on 74 crystals, 83 quadrupole couplings of various elements lay typically 10% from the measured ones, and within 25% four times in five, though small ones can be far off."}, "notes": ["Spin–orbit coupling is left out, which can move the gradients at and beside Ir. In our tests it moved some heavy elements' by next to nothing, and Bi's in Bi₂Se₃ by over half."], "caution": "Some of these results are doubtful; see the notes after them.", "structure": {"cell": {"a": 4.543, "c": 3.208}, "sites": [["Sc", "2e", 0, 0.5, 0.5], ["Rh", "1a", 0, 0, 0], ["Ir", "1c", 0.5, 0.5, 0]], "relaxed_in": "r²SCAN", "starting_structure": "a calculated one from the Open Quantum Materials Database"}, "values": {"sites": null}, "ground_state": {"method": "r²SCAN", "program": "dft", "energy_above_hull_meV_per_atom": 7, "magnetic_order": "none"}, "notes_on_the_results": {"notes": ["The gradients are for atoms at rest. Vzz is the tensor's principal value of largest size, in 10²¹ V/m², and η its asymmetry. C_Q is the size of eQVzz/h, for ¹⁹¹Ir, which has spin 3/2 and Q = +816 mb (Stone, IAEA, INDC(NDS)-0833, 2021). None is given as a value, since a gradient at Ir didn't settle.", "The gradient at Ir didn't settle, since its Vzz of about −0.24 changes by 0.12 on a coarser mesh of k-points.", "Vzz at other sites: Sc −1.10 (with η = 0.92, so of unsure sign), Rh −0.31.", "At another element's site that isn't called unsure, a coarser mesh of k-points may change the gradient by up to a quarter, or by 0.04 × 10²¹ V/m² where it is small.", "The remaining notes are on the crystal's structure and ground state.", "The crystal lies 7 meV per atom above another structure of this formula, one from the Materials Project in space group Fm-3m."]}, "run_times": {"this_property": ["r²SCAN single point with electric field gradients (4 atoms, 14,904 k-points, 800 eV cutoff): 50 s on 16 vCPUs (AMD EPYC).", "r²SCAN single point with electric field gradients (4 atoms, 5,746 k-points, 800 eV cutoff): 61 s on 4 vCPUs (AMD EPYC).", "Together these used 17 vCPU-minutes."]}}